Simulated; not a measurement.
{"formula": "Rb2Sc(IO3)6", "space_group": "R-3", "property": "electric field gradients and quadrupole couplings", "method": {"name": "r²SCAN", "program": "dft", "known_error": "In our tests on 74 crystals, 83 quadrupole couplings of various elements lay typically 10% from the measured ones, and within 25% four times in five, though small ones can be far off."}, "notes": ["The gradients are for atoms at rest. Vzz is the tensor's principal value of largest size. A coupling is the size of eQVzz/h, for the isotope's tabulated quadrupole moment Q (Stone, IAEA, INDC(NDS)-0833, 2021). A site's number counts its element's sites in the structure's order.", "Spin–orbit coupling is left out, which can move the gradients at and beside I. In our tests it moved some heavy elements' by next to nothing, and Bi's in Bi₂Se₃ by over half."], "caution": "Some of these results are doubtful; see the notes after them.", "structure": {"cell": {"a": 11.642, "c": 11.389}, "sites": [["Rb", "6c", 0, 0, 0.3339], ["Sc", "3a", 0, 0, 0], ["I", "18f", 0.0186, 0.4011, 0.7801], ["O", "18f", 0.0393, 0.5735, 0.3611], ["O", "18f", 0.0505, 0.1584, 0.1139], ["O", "18f", 0.0685, 0.5478, 0.1215]], "relaxed_in": "r²SCAN", "starting_structure": "a guess, made by putting other elements into another crystal's structure, and relaxing or resizing it with learned potentials"}, "values": {"sites": {"Rb": {"Vzz_1e21_V_per_m2": 2.15, "asymmetry": 0.0, "isotope": "87Rb", "quadrupole_coupling_size_MHz": 6.95, "highest_NQR_line_MHz": 3.48}, "Sc": {"Vzz_1e21_V_per_m2": -0.3, "asymmetry": 0.0, "isotope": "45Sc", "quadrupole_coupling_size_MHz": 1.57, "highest_NQR_line_MHz": 0.337}, "I": {"Vzz_1e21_V_per_m2": -52.3, "asymmetry": 0.23, "Vzz_axis": "at 55° to its shortest bond (to O)", "isotope": "127I", "quadrupole_coupling_size_MHz": 871, "highest_NQR_line_MHz": 258}, "O1": {"Vzz_1e21_V_per_m2": 13.4, "asymmetry": 0.34, "isotope": "17O", "quadrupole_coupling_size_MHz": 8.3, "highest_NQR_line_MHz": 2.43}, "O2": {"Vzz_1e21_V_per_m2": 13.8, "asymmetry": 0.06, "isotope": "17O", "quadrupole_coupling_size_MHz": 8.53, "highest_NQR_line_MHz": 2.56}, "O3": {"Vzz_1e21_V_per_m2": 15.7, "asymmetry": 0.13, "isotope": "17O", "quadrupole_coupling_size_MHz": 9.74, "highest_NQR_line_MHz": 2.91}}}, "ground_state": {"method": "r²SCAN", "program": "dft", "energy_above_hull_meV_per_atom": 29, "magnetic_order": "none"}, "notes_on_the_results": {"notes": ["By Löwdin's projections, I's p orbital along the axis of Vzz holds 1.15 electrons, and the two across it 0.84 each on average. These counts move charge from anions to cations, so they compare only between sites with like neighbours, and to about 0.03 electron. In our tests such counts followed large changes of a gradient, but not always those of about 10%.", "At Rb, Sc, O1, O2 and O3, a coarser mesh of k-points may change the gradient by up to a quarter, or by 0.04 × 10²¹ V/m² where it is small.", "The remaining notes are on the crystal's structure and ground state.", "The ground state's Fermi level lies about 0.1 eV below a gap of about 3.9 eV, with 1 hole between them for every 27 atoms. A functional without exact exchange, or a high symmetry, can spread out a carrier that the real crystal traps."]}, "run_times": {"this_property": ["r²SCAN single point with electric field gradients, 2 runs (27 atoms): 12 s (250 k-points) and 14 s (128 k-points) on 16 vCPUs.", "r²SCAN single point (27 atoms, 250 k-points): 40 s on 16 vCPUs (Intel Xeon).", "Together these used 18 vCPU-minutes."]}}